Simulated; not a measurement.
{"material": "amorphous Ga₀.₉Hf₀.₁O₁.₁₃N₀.₂₈ on In₂AsP", "family": "amorphous insulators on silicon, germanium and other cubic channels", "design": {"channel": "In2AsP", "host": "Ga", "guest": "Hf", "share": 0.1, "nitrogen": 0.2}, "what": "one cell of amorphous Ga₀.₉Hf₀.₁O₁.₁₃N₀.₂₈", "formula": "Ga46Hf5N14O58", "method": "Quenched from the melt with the learned potential PET-MAD, which also gave the vibrations, and relaxed with its cell in r²SCAN (our DFT code). The gap with vibrations is from one snapshot, so its difference from the gap at rest is noisy. A gap is at Γ. It passes over one filled level for every 20 anions, and up to as many empty ones that are spread over fewer than ten atoms. The optical permittivity is from r²SCAN in VASP.", "check_against_measurements": {"summary": "This method failed its check, against internal photoemission from one group on 12 channels and photoemission from seven groups on silicon. Between channels, a change in the insulator's conduction edge over the channel's valence edge was 0.68 eV off (root mean square), where 0.5 was allowed and predicting no change gives 0.70. A change of insulator was 0.69 eV off for electrons, against 0.64, and 0.87 for holes, against 0.92. Without silica, both were about twice as far off as predicting no change. Against internal photoemission, the conduction edges of insulators other than silica lay 0.5 eV too low on silicon, on average, and 0.5 eV too high on germanium. Barriers for holes were 0.7 eV too high on average, and Al₂O₃'s and HfO₂'s on silicon 0.9 to 2.3 eV too high. Nine of the alloy channels weren't compared, SiGe among them. The channel's gap, which the barrier for electrons subtracts, is unchecked, as are the density, the permittivity and the bonds.", "properties": {}}, "caveats": ["By our own rule, a cell is partly crystallised if its cations' strongest Bragg peak is over half a perfect crystal's. Glassy ones have 0.15 to 0.4 of it, and some lie between.", "The hybrid's gaps of these glasses can miss those of real films by about 2 eV either way. Silica's is 9.9 eV against a measured 8.9 (Afanas'ev and Stesmans, 2000)."], "quench_ps": 14.7, "partly_crystallised": false, "density_g_cm3": 5.623, "optical_permittivity_zz": 3.894, "gap_ev": {"r2scan": 2.161, "hse06": 3.122, "dielectric_dependent_pbe0": 3.915, "dielectric_dependent_pbe0_with_vibrations": 3.731}, "cations": {"Ga": {"anions_around": 4.326, "median_bond_angstrom": 1.9}, "Hf": {"anions_around": 6.2, "median_bond_angstrom": 2.122}}, "largest_force_left_ev_angstrom": 0.047, "structure_from_learned_potential": {"lattice_angstrom": [[11.548, 0.0, 0.0], [0.0, 11.548, 0.0], [0.0, 0.0, 11.548]], "sites_fractional": [["O", 0.3756, 0.9433, 0.0277], ["O", 0.9074, 0.033, 0.4143], ["Ga", 0.7208, 0.0563, 0.05], ["N", 0.7561, 0.9777, 0.1907], ["Ga", 0.5137, 0.5403, 0.2318], ["O", 0.3893, 0.4482, 0.0721], ["O", 0.7509, 0.57, 0.4443], ["Ga", 0.8479, 0.6226, 0.3321], ["Ga", 0.4709, 0.8921, 0.5019], ["O", 0.5723, 0.099, 0.1152], ["O", 0.3011, 0.1406, 0.4778], ["O", 0.6423, 0.9879, 0.9277], ["Ga", 0.7404, 0.8003, 0.6285], ["Ga", 0.9848, 0.0788, 0.0166], ["O", 0.3126, 0.6237, 0.6648], ["Ga", 0.6657, 0.0138, 0.5197], ["O", 0.729, 0.7741, 0.0346], ["Hf", 0.4991, 0.6261, 0.6897], ["O", 0.9503, 0.1896, 0.6257], ["Ga", 0.8432, 0.8519, 0.1271], ["O", 0.2343, 0.6249, 0.9831], ["O", 0.586, 0.6604, 0.3053], ["O", 0.9849, 0.5823, 0.9892], ["Ga", 0.122, 0.8435, 0.7516], ["O", 0.0254, 0.7749, 0.8685], ["O", 0.0332, 0.3465, 0.159], ["Ga", 0.7907, 0.2271, 0.6195], ["O", 0.1415, 0.5289, 0.791], ["N", 0.7213, 0.086, 0.6506], ["N", 0.7728, 0.8426, 0.777], ["O", 0.4545, 0.2644, 0.7093], ["Ga", 0.3643, 0.3303, 0.3328], ["Ga", 0.9764, 0.6682, 0.578], ["O", 0.5284, 0.7683, 0.8365], ["O", 0.3776, 0.4923, 0.2978], ["O", 0.6287, 0.4134, 0.2451], ["Ga", 0.6204, 0.6803, 0.4622], ["Ga", 0.386, 0.8177, 0.1322], ["O", 0.0984, 0.005, 0.5246], ["N", 0.5682, 0.4516, 0.655], ["Ga", 0.5004, 0.5143, 0.9728], ["O", 0.9745, 0.1655, 0.8771], ["Ga", 0.5924, 0.3452, 0.7828], ["Hf", 0.0943, 0.7171, 0.0265], ["N", 0.6368, 0.8507, 0.4929], ["O", 0.6143, 0.4247, 0.9176], ["Ga", 0.4597, 0.1271, 0.435], ["O", 0.423, 0.5648, 0.8452], ["Ga", 0.4698, 0.3523, 0.5681], ["O", 0.5381, 0.8527, 0.1704], ["Ga", 0.8947, 0.2706, 0.1513], ["O", 0.311, 0.8732, 0.4666], ["Ga", 0.4857, 0.0547, 0.9839], ["Ga", 0.5858, 0.9941, 0.2412], ["O", 0.2314, 0.6509, 0.436], ["O", 0.9863, 0.6249, 0.4167], ["O", 0.4582, 0.9979, 0.3388], ["N", 0.2745, 0.2706, 0.2121], ["O", 0.2379, 0.3118, 0.9156], ["Ga", 0.271, 0.6259, 0.8247], ["Ga", 0.811, 0.0823, 0.2987], ["O", 0.9786, 0.386, 0.8497], ["O", 0.8009, 0.2434, 0.277], ["O", 0.7933, 0.7477, 0.2502], ["O", 0.0185, 0.9672, 0.7463], ["Ga", 0.1313, 0.204, 0.2483], ["Ga", 0.2716, 0.746, 0.5652], ["O", 0.8228, 0.3825, 0.039], ["N", 0.4562, 0.0369, 0.811], ["N", 0.9038, 0.5704, 0.681], ["Ga", 0.6691, 0.3006, 0.3639], ["Hf", 0.8358, 0.2882, 0.8887], ["O", 0.469, 0.6187, 0.5048], ["Ga", 0.6468, 0.7327, 0.1721], ["Ga", 0.98, 0.548, 0.8229], ["Ga", 0.238, 0.95, 0.9427], ["N", 0.1767, 0.2466, 0.6966], ["O", 0.082, 0.8352, 0.3465], ["O", 0.1756, 0.0409, 0.2836], ["O", 0.5041, 0.0395, 0.5604], ["Hf", 0.7484, 0.4988, 0.609], ["O", 0.7514, 0.3341, 0.5025], ["O", 0.9985, 0.8191, 0.136], ["Ga", 0.2817, 0.5641, 0.1299], ["Ga", 0.3402, 0.5395, 0.4525], ["O", 0.2244, 0.8122, 0.1388], ["Ga", 0.0053, 0.1363, 0.4894], ["Ga", 0.0047, 0.4987, 0.133], ["O", 0.4079, 0.6603, 0.1464], ["N", 0.3178, 0.3841, 0.4954], ["O", 0.6091, 0.5768, 0.0921], ["Ga", 0.0653, 0.1255, 0.7469], ["O", 0.1219, 0.9957, 0.0424], ["N", 0.6642, 0.6576, 0.6319], ["O", 0.2103, 0.0632, 0.8306], ["O", 0.8886, 0.8043, 0.543], ["N", 0.1273, 0.5967, 0.1865], ["O", 0.9941, 0.1333, 0.1762], ["O", 0.8281, 0.1719, 0.032], ["O", 0.112, 0.7643, 0.6111], ["Ga", 0.9902, 0.8965, 0.4635], ["Ga", 0.1145, 0.6753, 0.3297], ["Ga", 0.7266, 0.4683, 0.1287], ["Ga", 0.9058, 0.8931, 0.8384], ["N", 0.5093, 0.2812, 0.4142], ["O", 0.0954, 0.2415, 0.4132], ["O", 0.6658, 0.2117, 0.8524], ["O", 0.4056, 0.1969, 0.9725], ["N", 0.2624, 0.8209, 0.8322], ["O", 0.4245, 0.807, 0.6375], ["O", 0.7779, 0.3523, 0.7286], ["Ga", 0.6663, 0.8244, 0.8936], ["Ga", 0.1181, 0.9198, 0.1974], ["O", 0.6678, 0.0958, 0.379], ["Hf", 0.3332, 0.1863, 0.8101], ["Ga", 0.418, 0.8782, 0.784], ["Ga", 0.6146, 0.0776, 0.7722], ["Ga", 0.3177, 0.3001, 0.0601], ["Ga", 0.2111, 0.2696, 0.5371], ["Ga", 0.1353, 0.3679, 0.8055], ["Ga", 0.2303, 0.0045, 0.4287], ["O", 0.8828, 0.9558, 0.9858], ["O", 0.8606, 0.5209, 0.2088]]}, "structure_after_r2scan": {"lattice_angstrom": [[11.561, -0.044, -0.182], [-0.044, 11.852, -0.091], [-0.182, -0.091, 11.262]], "sites_fractional": [["O", 0.3755, 0.9445, 0.034], ["O", 0.9123, 0.0294, 0.4175], ["Ga", 0.7233, 0.0581, 0.0543], ["N", 0.7589, 0.9764, 0.1936], ["Ga", 0.5112, 0.5427, 0.2332], ["O", 0.376, 0.4524, 0.0713], ["O", 0.7478, 0.5669, 0.4412], ["Ga", 0.8397, 0.6173, 0.3239], ["Ga", 0.4722, 0.8935, 0.4962], ["O", 0.5758, 0.0957, 0.1227], ["O", 0.3105, 0.1405, 0.4819], ["O", 0.6419, 0.9918, 0.9284], ["Ga", 0.7437, 0.7985, 0.6258], ["Ga", 0.9867, 0.0772, 0.0227], ["O", 0.3114, 0.6283, 0.6591], ["Ga", 0.6697, 0.0086, 0.5288], ["O", 0.7262, 0.7777, 0.0323], ["Hf", 0.5006, 0.6334, 0.6925], ["O", 0.9492, 0.1927, 0.6257], ["Ga", 0.8414, 0.8525, 0.1306], ["O", 0.2285, 0.6321, 0.9737], ["O", 0.5843, 0.6622, 0.3052], ["O", 0.9798, 0.582, 0.9774], ["Ga", 0.1213, 0.8467, 0.7472], ["O", 0.025, 0.7804, 0.8631], ["O", 0.0259, 0.3569, 0.1591], ["Ga", 0.7899, 0.2321, 0.6162], ["O", 0.1442, 0.5165, 0.7803], ["N", 0.7236, 0.0954, 0.6569], ["N", 0.7698, 0.8568, 0.7735], ["O", 0.458, 0.2671, 0.7147], ["Ga", 0.3694, 0.3321, 0.3362], ["Ga", 0.975, 0.6677, 0.5726], ["O", 0.5276, 0.7727, 0.8347], ["O", 0.3817, 0.4889, 0.3027], ["O", 0.6232, 0.414, 0.2334], ["Ga", 0.6188, 0.6806, 0.4637], ["Ga", 0.3846, 0.8156, 0.1324], ["O", 0.1052, 0.0065, 0.5308], ["N", 0.571, 0.4564, 0.6683], ["Ga", 0.4881, 0.5194, 0.9781], ["O", 0.9826, 0.1611, 0.8812], ["Ga", 0.5979, 0.3492, 0.7951], ["Hf", 0.0867, 0.7167, 0.0222], ["N", 0.6365, 0.85, 0.4918], ["O", 0.6039, 0.4225, 0.9442], ["Ga", 0.4691, 0.1268, 0.4372], ["O", 0.4211, 0.5683, 0.8437], ["Ga", 0.475, 0.355, 0.5745], ["O", 0.5382, 0.8489, 0.1733], ["Ga", 0.8959, 0.2715, 0.1569], ["O", 0.3099, 0.874, 0.4607], ["Ga", 0.4835, 0.0546, 0.9895], ["Ga", 0.5887, 0.9883, 0.2457], ["O", 0.2337, 0.6505, 0.4289], ["O", 0.9822, 0.6239, 0.4093], ["O", 0.4579, 0.9969, 0.3395], ["N", 0.2772, 0.2662, 0.2153], ["O", 0.2433, 0.3103, 0.9137], ["Ga", 0.2673, 0.6184, 0.8168], ["Ga", 0.8079, 0.0825, 0.3064], ["O", 0.9848, 0.3785, 0.8462], ["O", 0.7965, 0.2392, 0.2786], ["O", 0.7916, 0.7482, 0.2525], ["O", 0.0182, 0.9679, 0.7435], ["Ga", 0.1416, 0.1925, 0.2531], ["Ga", 0.2722, 0.7497, 0.5586], ["O", 0.8215, 0.3756, 0.0291], ["N", 0.4553, 0.0387, 0.8121], ["N", 0.9068, 0.5677, 0.6736], ["Ga", 0.6673, 0.3106, 0.3558], ["Hf", 0.8459, 0.2773, 0.8856], ["O", 0.4699, 0.6156, 0.5064], ["Ga", 0.6458, 0.7315, 0.1698], ["Ga", 0.9834, 0.5346, 0.8152], ["Ga", 0.2372, 0.9518, 0.9447], ["N", 0.1794, 0.2395, 0.6947], ["O", 0.0813, 0.8333, 0.3485], ["O", 0.1785, 0.0358, 0.286], ["O", 0.5091, 0.0356, 0.5643], ["Hf", 0.7478, 0.4992, 0.6081], ["O", 0.7503, 0.3401, 0.5006], ["O", 0.9956, 0.8162, 0.1334], ["Ga", 0.2719, 0.5682, 0.1252], ["Ga", 0.3367, 0.5378, 0.458], ["O", 0.223, 0.8097, 0.1372], ["Ga", 0.0103, 0.1333, 0.4936], ["Ga", 0.9911, 0.5007, 0.125], ["O", 0.3996, 0.6606, 0.1489], ["N", 0.3214, 0.3842, 0.4993], ["O", 0.6008, 0.5841, 0.0911], ["Ga", 0.0711, 0.121, 0.7501], ["O", 0.1212, 0.992, 0.0462], ["N", 0.6672, 0.6585, 0.6336], ["O", 0.2124, 0.0675, 0.8369], ["O", 0.8915, 0.8033, 0.5437], ["N", 0.119, 0.5977, 0.1796], ["O", 0.0007, 0.1417, 0.18], ["O", 0.8323, 0.1685, 0.0345], ["O", 0.112, 0.7653, 0.6037], ["Ga", 0.9955, 0.8955, 0.4696], ["Ga", 0.1093, 0.6762, 0.3259], ["Ga", 0.7084, 0.4589, 0.0991], ["Ga", 0.9079, 0.8968, 0.8383], ["N", 0.5142, 0.2794, 0.4162], ["O", 0.1007, 0.2334, 0.415], ["O", 0.6674, 0.2174, 0.8593], ["O", 0.4085, 0.1969, 0.9796], ["N", 0.2631, 0.8302, 0.8287], ["O", 0.426, 0.8075, 0.6324], ["O", 0.7774, 0.3538, 0.7324], ["Ga", 0.6663, 0.8335, 0.8905], ["Ga", 0.1201, 0.9136, 0.1995], ["O", 0.6671, 0.0851, 0.384], ["Hf", 0.3373, 0.1852, 0.8108], ["Ga", 0.4157, 0.8817, 0.7822], ["Ga", 0.6135, 0.0843, 0.776], ["Ga", 0.3183, 0.3003, 0.0628], ["Ga", 0.2195, 0.2665, 0.5368], ["Ga", 0.1383, 0.3604, 0.8009], ["Ga", 0.2364, 0.0071, 0.4352], ["O", 0.8839, 0.9576, 0.9884], ["O", 0.8443, 0.525, 0.1909]]}, "run_times": ["r²SCAN and HSE06 on the channel's crystal in our DFT code (8 atoms): 118 s on 16 vCPUs (AMD EPYC).", "melt, quench and vibrations of the glass with PET-MAD, 6 runs (123 atoms): 2,699 to 3,093 s each on 4 vCPUs (AMD EPYC).", "r²SCAN relaxation of the glass in our DFT code, 6 runs (123 atoms): 178 to 800 s each on 16 vCPUs (AMD EPYC, Intel Xeon).", "levels of the glass in our DFT code, once with HSE06 and twice with dielectric-dependent PBE0, 6 runs (123 atoms): 485 to 1,873 s each on 16 vCPUs (AMD EPYC, Intel Xeon).", "melt and quench of the insulator on the channel with PET-MAD, 10 runs (277 atoms): 645 to 2,672 s each on 16 vCPUs (AMD EPYC, Intel Xeon).", "r²SCAN relaxation of the stack in our DFT code, 10 runs (277 atoms): 356 to 872 s each on 16 vCPUs (Intel Xeon)."]}